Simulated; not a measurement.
{"fragment": "O3", "formula": "O3", "face": "Ir(111)", "about": "Part of a network of reactions for the thermal atomic layer deposition of Ir on itself. The slab was cut from the crystal at rev-vdW-DF2's lattice (a = 3.859 Å), and is 11.1 Å thick, with its lowest 67% of atoms held. In rev-vdW-DF2's tests of this slab with Cl, CO and an adatom, a finer k-mesh than the energies' moved an energy of adsorption by up to 0.02 eV (1.0%), a wider cell (where the site was the same) by 0.05 eV (2.3%), and more held layers by 0.06 eV (2.9%), where the percentages are of those energies' mean size.", "method": "Plane-wave PAW DFT. rev-vdW-DF2 made the structures and vibrations, from starts that learned potentials proposed, and r²SCAN+rVV10, optB88-vdW and RPBE are single points on those structures. optB88-vdW is close kin to rev-vdW-DF2, so their agreement shows little, and RPBE has no dispersion, so it binds large fragments too weakly. A star marks what is adsorbed. Each fragment is alone in its cell on a clean face, where a film that grows is crowded and rough. Energies are electronic, with no zero-point energy unless they say so. The slab is Ir96, with its lowest 64 atoms held, in a cell of 1.03 nm² by 27.5 Å, with a dipole correction. Its k-mesh is 2×2 shifted for structures and 3×3 shifted for energies, which are extrapolated from a Gaussian smearing of 0.2 eV. Each energy had a search for lower electronic states. rev-vdW-DF2's also tested for a magnet, and the other methods have spin only where it found one. Free molecules and solids were relaxed in rev-vdW-DF2 too, in cells and meshes of their own, and each method has one cutoff for them and the slab. Atoms count as bonded within 1.22 times the sum of their covalent radii plus 0.1 Å, and hollows of different stacking aren't told apart. Wavenumbers are with the slab held still, so by the reduced mass the stretch of a bond to one of its atoms is too low, by up to about half where that atom is much the lighter.", "search": "The learned potential PET-MAD relaxed 48 starts, which were made by bringing the free molecule down onto the face, and as that could put its centre on the slab, 48 more that were docked. It then tried 32 changes to the lowest. Another learned potential relaxed 48 more starts. DFT relaxed 2 of the proposed structures.", "known_errors": ["Against 9 binding energies of H, O and small molecules on Ru, Rh and Ir, derived from measurements, the mean absolute error was 0.33 eV (29% of the mean size) in rev-vdW-DF2, 0.49 (43%) in r²SCAN+rVV10, 0.33 (29%) in optB88-vdW and 0.29 (25%) in RPBE. In rev-vdW-DF2, all of them were too strong. RPBE's error is mostly that of NH₃ and two alkanes, which it binds too weakly or not at all. In rev-vdW-DF2, 7 differences between them of over 0.2 eV (0.61 on average) were 25% off, and 100% had the right sign. So rev-vdW-DF2 missed our pass mark (0.2 eV and 25%, with differences under 50% off and 85% right in sign). Trends between faces are barely tested. No measured case had a halogen, a precursor or a large ligand, or was on Mo or a compound.", "A random 75 early fragments were searched again, about three times as hard and from another seed. In rev-vdW-DF2 that found a state over 0.1 eV lower (3% of a mean formation energy) in 6 of them, by at most 0.8 eV. The larger ones among them had had about 50 to 65 starts on PET-MAD, where later ones have 112."], "first_starts_that_became_something_else_on_PET-MAD": {"O2* + O*": 43}, "adsorption_energy_eV": {"reaction": "O3(g) → O3*", "rev-vdW-DF2": -2.67, "r²SCAN+rVV10": -3.07, "optB88-vdW": -2.73, "RPBE": -1.75, "range": "1.32 eV, 52% of their mean size (0.40 eV without RPBE)", "signs": "agree"}, "formation_energy_eV": {"reaction": "3 H2O(g) → O3* + 3 H2(g)", "rev-vdW-DF2": 5.91, "r²SCAN+rVV10": 6.19, "optB88-vdW": 5.79, "RPBE": 6.82, "range": "1.03 eV, 17% of their mean size (0.40 eV without RPBE)", "signs": "agree"}, "desorption": {"about": "Whole, by detailed balance with an ideal gas, assuming that every collision sticks with no barrier, on 15 sites a nm². It may react sooner. The adsorbate's atoms vibrate harmonically on a rigid slab, with imaginary modes and those under 50 cm⁻¹ raised to that, which understates the entropy of what is loosely bound.", "°C": [200, 300, 400], "rev-vdW-DF2_zero_point_change_on_adsorbing_eV": 0.01, "free_energy_of_adsorption_at_10_Pa_eV": {"rev-vdW-DF2": [-1.45, -1.21, -0.96], "r²SCAN+rVV10": [-1.85, -1.6, -1.36], "optB88-vdW": [-1.51, -1.26, -1.02], "RPBE": [-0.53, -0.28, -0.04]}, "log10_rate_constant_per_s": {"rev-vdW-DF2": [-11.4, -6.6, -3.2], "r²SCAN+rVV10": [-15.6, -10.0, -6.2], "optB88-vdW": [-12.0, -7.1, -3.6], "RPBE": [-1.5, 1.6, 3.7], "range": [14.1, 11.6, 9.9], "range_without_RPBE": [4.2, 3.4, 3.0]}}, "in_rev-vdW-DF2": {"bonded": "O to 2 Ir; O to 1 Ir", "bonds_to_the_slab_Å": {"O1–Ir(s)": [2.16, 2.17], "O3–Ir(s)": [1.96]}, "own_bonds_Å": {"O1–O2": 1.44, "O2–O3": 1.43}, "bader_charge_e": -0.79, "bader_charges_e": {"O1": -0.43, "O2": 0.01, "O3": -0.38}, "work_function_eV": {"clean": 5.75, "with_it": 5.91}, "d_band_centre_of_the_bonded_atoms_when_clean_eV": -2.13, "largest_move_of_a_slab_atom_Å": 0.07, "wavenumbers_cm-1": "90 103 150 231 321 339 450 596 756", "structure_Å": "O1 0.00 0.00 1.72; O2 0.95 0.54 2.66; O3 2.03 1.21 2.02; Ir(s) 0.69 -1.17 0.04; Ir(s) -0.69 1.21 0.05; Ir(s) 2.10 1.23 0.06"}, "doubts": ["Some of these results are doubtful; see the notes after them."], "notes_on_the_results": {"doubts": ["In DFT 1 of its 2 starts didn't stay whole, and the lowest of those became O2* + O*, so this minimum may be a high and short-lived one, whose energy is no guide to how strongly the face binds it."]}, "run_times": ["a search for a fragment's poses with the learned potential PET-MAD (99 atoms): 410 s on 16 vCPUs (AMD EPYC).", "relaxations with a learned potential, and not DFT (99 atoms): 9 s on one shared H100.", "rev-vdW-DF2 relaxation of a slab, 3 runs (96 to 99 atoms): 58 to 176 s each on 16 vCPUs (AMD EPYC).", "rev-vdW-DF2 single point on a slab, with a search for lower electronic states, 3 runs (96 to 99 atoms): 30 to 457 s each on 16 vCPUs (AMD EPYC).", "r²SCAN+rVV10 single point on a slab, with a search for lower electronic states, 2 runs (96 to 99 atoms): 206 to 244 s each on 16 vCPUs (AMD EPYC).", "optB88-vdW single point on a slab, with a search for lower electronic states, 2 runs (96 to 99 atoms): 52 to 68 s each on 16 vCPUs (AMD EPYC).", "RPBE single point on a slab, with a search for lower electronic states, 2 runs (96 to 99 atoms): 39 to 46 s each on 16 vCPUs (AMD EPYC).", "rev-vdW-DF2 force constants of an adsorbate by finite differences in the DFT code (99 atoms): 350 s on 16 vCPUs (AMD EPYC)."]}